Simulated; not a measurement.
{"formula": "BaWN3", "space_group": "P2", "property": "spin–orbit splittings at the band edges", "method": {"name": "r²SCAN with spin–orbit coupling", "program": "dft", "known_error": "In our tests on 11 semiconductors with no atom heavier than tellurium, r²SCAN's split-off energies were typically 5% under the measured ones (in Carrier and Wei, arXiv:cond-mat/0403409), while its gaps are usually too narrow, and its spin splittings have had only one test against measurement (Sakano et al., arXiv:1205.3005)."}, "notes": ["The bands, and so the gap, were made self-consistent with spin–orbit coupling, with no atom moved.", "Coordinates of k are in the reciprocal axes of the conventional cell.", "The remaining notes are on the crystal's structure and ground state.", "The gap in r²SCAN is typically 20 to 30% too narrow, by our tests."], "caution": "The crystal's structure or ground state is in some doubt; see the notes after the results.", "values": {"r²SCAN_gap_without_the_coupling_eV": 1.21, "r²SCAN_gap_with_the_coupling_eV": 1.21, "valence_top_at": "near k = (0.48, 0.01, −0.49)", "conduction_bottom_at": "near k = (0.01, 0.47, −0.02)", "valence_spin_splitting_meV": 6, "valence_spin_splitting_coefficient_α_eV_Å": 0.16, "conduction_spin_splitting_meV": 13, "conduction_spin_splitting_coefficient_α_eV_Å": 0.29}, "structure": {"cell": {"a": 5.62, "b": 5.628, "c": 5.917, "beta": 97.12}, "sites": [["Ba", "2e", 0.2427, 0, 0.2636], ["W", "2e", 0.2374, 0.5367, 0.8167], ["N", "1a", 0, 0.6362, 0], ["N", "1c", 0.5, 0.3768, 0], ["N", "2e", 0.076, 0.339, 0.596], ["N", "2e", 0.3152, 0.8083, 0.6925]], "relaxed_in": "r²SCAN", "starting_structure": "a calculated one from the Alexandria database"}, "ground_state": {"method": "r²SCAN", "program": "dft", "energy_above_hull_meV_per_atom": 86, "magnetic_order": "none"}, "notes_on_the_results": {"notes": ["Without the coupling, neither edge is a threefold level that lies clear of the other bands, so no split-off energy is given.", "Spins at the valence edge: the band's two branches lie 6.1 meV apart. The edge lies 0.027 Å⁻¹ from the zone-boundary point k = (0.5, 0, −0.5), where time reversal makes them meet, and 2.1 meV higher than the band there. Near that point they part by 2αk, with a linear coefficient α of 0.16 eV Å roughly along [1 0 −3] and next to nothing across it. The spins keep mostly to one axis, roughly along [1 0 1]. Their component along it makes up 98% of their squared length, with each direction of k weighted by its splitting squared. Rashba's pattern makes up 35% of the spins' squared length, with the same weights.", "Spins at the conduction edge: the band's two branches lie 13 meV apart. The edge lies 0.038 Å⁻¹ from the zone-boundary point k = (0, 0.5, 0), where time reversal makes them meet, and 3.1 meV lower than the band there. Near that point they part by 2αk, with a linear coefficient α of 0.29 eV Å roughly along [1 0 −3], 0.10 roughly along [2 0 1], and next to nothing at right angles to both. The edge's offset is partly in a direction with less splitting, and parts the levels only as 0.023 Å⁻¹ would at the largest α. The spins mix Rashba's pattern with a radial one. Their component along any one axis makes up at most 88% of their squared length, with each direction of k weighted by its splitting squared. Rashba's pattern makes up 28% of the spins' squared length, with the same weights.", "The remaining notes are on the crystal's structure and ground state.", "The crystal's relaxation began in space group P1 with 10 atoms in the primitive cell, and ended within 0.03 Å of the higher symmetry of space group P2.", "Another structure of this formula, one from the Materials Project in space group P2_1/c, lies 49 meV per atom below the crystal."]}, "run_times": {"this_property": ["r²SCAN+SOC single point with band energies (10 atoms, 48 k-points, with a search for the band edges over many further k-points): 35 s on 16 vCPUs (Intel Xeon)."]}}